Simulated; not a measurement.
{"formula": "NaTl2TiBr6", "space_group": "P-1", "property": "magnetic ordering temperature, exchange couplings and magnons", "method": {"name": "r²SCAN+U+rVV10 (U = 1.4 eV on Ti) fit to collinear orders' energies, with a classical Monte Carlo", "program": "The DFT code and UppASD 6.0.2", "known_error": "On oxides and fluorides with a U it was mostly too low, and came within a quarter of the measured ordering temperature for 7 of 9 in our first test but only 1 of 11 in a second, where it gave 0.1 to 2 times the measured one, and it was far too high for a ferromagnetic iodide."}, "notes": ["These values belong to the calculated collinear order, which may well not be the real one, and another order would have others.", "The couplings are from the energies of collinear orders, with the relaxed crystal held. 18 runs were made, in cells of up to 40 atoms. The k-meshes have 12 to 18 points.", "The model leaves out anisotropy, which can hold a collinear order against a small gain.", "The Curie–Weiss temperature is much rougher than an ordering temperature, and can have the wrong sign where couplings compete.", "A coupling's neighbours are the number of such pairs that an atom of its first site has, on average.", "With the same couplings, quantum spins S would have mean-field and Curie–Weiss temperatures (S + 1)/S times as large as these classical ones.", "With a U the couplings and magnons may still be too strong. Classical spins order too low, which can hide that in the temperature.", "The values leave out spin–orbit coupling.", "The remaining notes are on the crystal's structure and ground state.", "In our tests on five chlorides and bromides, the gap in r²SCAN with a U was up to 1.5 eV too narrow.", "r²SCAN+U+rVV10 can choose the wrong magnetic order, or give one to a crystal that really has none.", "A U can give moments to a compound with one d electron that really has none, as it does the metal SrVO₃, and VO₂, whose ions really pair.", "With a U, an order of the d orbitals can distort a crystal far more than it really does."], "caution": "Some of these results are doubtful; see the notes after them.", "structure": {"cell": {"a": 7.363, "b": 7.441, "c": 7.498, "alpha": 119.47, "beta": 90.85, "gamma": 117.45}, "sites": [["Na", "1a", 0, 0, 0], ["Tl", "2i", 0.2646, 0.5069, 0.7389], ["Ti", "1f", 0.5, 0, 0.5], ["Br", "2i", 0.1814, 0.9546, 0.3001], ["Br", "2i", 0.2905, 0.5235, 0.3011], ["Br", "2i", 0.3327, 0.0236, 0.8068]], "relaxed_in": "r²SCAN+U+rVV10 (U = 1.4 eV on Ti)", "starting_structure": "a calculated one from the Alexandria database"}, "values": {"curie_temperature_K": null, "mean_field_temperature_K": null, "curie_weiss_temperature_K": -1.0, "model_keeps_the_order": false, "magnon_bandwidth_meV": null, "mean_spins_with_what_they_induce_μB": {"Ti": 1.0}, "chief_couplings": [{"pair": "Ti–Ti", "distance_Å": 7.36, "neighbours": 2, "J_meV": 0.01}, {"pair": "Ti–Ti", "distance_Å": 7.44, "neighbours": 2, "J_meV": -0.04}, {"pair": "Ti–Ti", "distance_Å": 7.5, "neighbours": 2, "J_meV": -0.03}, {"pair": "Ti–Ti", "distance_Å": 7.53, "neighbours": 2, "J_meV": -0.09}, {"pair": "Ti–Ti", "distance_Å": 7.66, "neighbours": 2, "J_meV": 0.01}, {"pair": "Ti–Ti", "distance_Å": 7.69, "neighbours": 2, "J_meV": 0.01}]}, "ground_state": {"method": "r²SCAN+U+rVV10", "program": "dft", "energy_above_hull_meV_per_atom": 3, "magnetic_order": "ferromagnetic", "kind_of_order_is_decided_in_this_method": false}, "notes_on_the_results": {"notes": ["They are fitted to E = −Σ J e·e over pairs of unit vectors, so a positive J favours parallel spins. There are 6 couplings, out to 7.7 Å, which take in those of longer bonds. The fit misses the energies by 0.00 meV per spin, where those energies span 0.29 meV per spin. One of the orders lies 0.24 meV per spin below the calculated order.", "All of one atom's couplings add up to: Ti −0.27 meV.", "Cooled in UppASD, the model ends in a spiral or canted state, 0.24 meV per spin below this order. In that state the Ti–Ti pairs at 7.44 Å that are parallel in this order have a mean cosine of −0.87, and the Ti–Ti pairs at 7.53 Å that are parallel in this order have a mean cosine of −0.98.", "In a classical Monte Carlo (UppASD) the cooled state orders at 0.33 K, against 0.84 K in mean field. Since that state isn't the collinear order that was calculated, neither of its temperatures is given as a value. In one direction the order has next to no stiffness, so the Monte Carlo's figure depends much on the shape of the sample that was simulated, and isn't given as a value.", "The remaining notes are on the crystal's structure and ground state.", "The crystal's relaxation began in space group R3 with 10 atoms in the primitive cell, and didn't keep that symmetry.", "The magnetic order is undecided, since the lowest states are too close to rank with confidence. The spins lie 7.4 Å or more apart and hardly couple, so they would be paramagnetic at all but the lowest temperatures.", "The gap depends on the order: in r²SCAN+U+rVV10 and on the same k-points, another state, with opposed spins and no net moment, has a gap that is 0.13 eV wider."]}, "run_times": {"this_property": ["r²SCAN+U+rVV10 single point, 18 runs (spin-polarised): from 14 s (20 atoms, 18 k-points) to 52 s (40 atoms, 12 k-points) on 16 vCPUs (Intel Xeon), summing to 8.9 min.", "UppASD, classical Heisenberg Monte Carlo temperature scan with the model's ground state (1 spin and 6 couplings per cell, supercells of some thousands of spins): 59 s on 16 vCPUs (AMD EPYC).", "Together these used 2.6 vCPU-hours."]}}